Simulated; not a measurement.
{"material": "amorphous Ti₀.₈Al₀.₂O₁.₃₈N₀.₃₅ on GaN", "family": "amorphous insulators on GaN and silicon carbide", "design": {"channel": "GaN", "host": "Ti", "guest": "Al", "share": 0.2, "nitrogen": 0.2}, "what": "one periodic stack of amorphous Ti₀.₈Al₀.₂O₁.₃₈N₀.₃₅ and GaN(0001), with two interfaces", "formula": "Al9Ga120Ti36H18N137O69", "method": "Quenched from the melt with the learned potential PET-MAD, and partly relaxed in r²SCAN with the channel's inner planes held. The barriers use this stack's line-up, HSE06 edges for the channel, and dielectric-dependent PBE0 edges for the vibrating glass. The channel is two mirrored halves, whose backs are capped with hydrogen and face each other across a gap.", "check_against_measurements": {"summary": "Barriers for holes were compared with 18 photoemission values from three groups, mostly of simple oxides on GaN. A change of insulator within one group's values was 0.63 eV off, against 1.03 eV for predicting no change, but among the metal oxides alone it was hardly better than predicting no change. Barriers for electrons failed the same check (1.6 eV off, no better than no change), and oxynitrides, the interface's own dipole and the other properties are unchecked.", "properties": {"barrier for holes": {"bar": "missed, with an error in a change of 0.63 eV, where 0.5 was allowed and predicting no change gives 1.03", "least_change_taken_as_resolved": "0.65 eV"}}, "failed": {"barrier for electrons": "an error in a change of 1.63 eV, against a bar of 0.50 and 1.60 for predicting no change"}}, "known_limit": "Against 12 measured cases on GaN and SiC, ten of this method's conduction edges were within about 0.8 eV, as often high as low. MgO's was about 3 eV too low, and that of an oxide of Al and Ti 1.5 eV too high. So a change in the barrier for electrons between insulators was no better than predicting none.", "caveats": ["By our own rule, a cell is partly crystallised if its cations' strongest Bragg peak is over half a perfect crystal's. Glassy ones have 0.15 to 0.4 of it, and some lie between.", "The hybrid's gaps of these glasses can miss those of real films by about 2 eV either way. Silica's is 9.9 eV against a measured 8.9 (Afanas'ev and Stesmans, 2000), and MgO's barriers on GaN are 2.3 eV for holes and 0.1 for electrons, against a measured 1.2 and 2.8 (Supardan and colleagues, 2019)."], "why_null": "On GaN, this method put the conduction edge about 3 eV too low for MgO, and 1.5 eV too high for an oxide of Al and Ti, so it gives no barrier for electrons for insulators like those.", "against_photoemission": "This very pair wasn't compared. In the check's TiO₂ on GaN, the insulator's conduction edge over the channel's valence edge is 0.53 eV above one group's measured value, and the barrier for holes is 0.34 eV above one group's measured value. Nitrogen moves the valence edge, and this design may miss by another amount.", "quench_ps": 13.8, "partly_crystallised": false, "strongest_bragg_peak_of_the_cations": 0.21, "barriers_ev": {"electrons": null, "holes": -0.092}, "r2scan_gap_at_one_k_point_ev": 1.923, "largest_force_left_ev_angstrom": 0.076, "structure_from_learned_potential": {"lattice_angstrom": [[9.567, 5.524, 0.0], [-9.567, 5.524, 0.0], [0.0, 0.0, 46.329]], "sites_fractional": [["Ga", 0.0013, 0.502, 0.6059], ["Ga", 0.1671, 0.8371, 0.6047], ["Ga", 0.9965, 0.9993, 0.6033], ["Ga", 0.1617, 0.3325, 0.604], ["Ga", 0.3272, 0.6643, 0.6048], ["Ga", 0.3322, 0.1691, 0.6044], ["Ga", 0.4941, 0.5009, 0.6061], ["Ga", 0.6604, 0.8321, 0.6061], ["Ga", 0.4968, 0.0061, 0.6067], ["Ga", 0.6679, 0.3391, 0.606], ["Ga", 0.8365, 0.6681, 0.6056], ["Ga", 0.8278, 0.1663, 0.6046], ["N", 0.1643, 0.6695, 0.5913], ["N", 0.3331, 0.004, 0.5911], ["N", 0.1643, 0.1665, 0.5909], ["N", 0.3288, 0.4989, 0.5904], ["N", 0.4948, 0.8373, 0.5925], ["N", 0.5004, 0.3371, 0.5922], ["N", 0.6661, 0.6661, 0.5931], ["N", 0.8267, 0.9989, 0.592], ["N", 0.6631, 0.1692, 0.5918], ["N", 0.8345, 0.5015, 0.5916], ["N", 0.9993, 0.8332, 0.5905], ["N", 0.9955, 0.3318, 0.5912], ["Ga", 0.1663, 0.6669, 0.5495], ["Ga", 0.3337, 0.0004, 0.5493], ["Ga", 0.1667, 0.1667, 0.549], ["Ga", 0.333, 0.4999, 0.549], ["Ga", 0.4992, 0.8343, 0.55], ["Ga", 0.5006, 0.3342, 0.5498], ["Ga", 0.6668, 0.6664, 0.5502], ["Ga", 0.832, 0.9997, 0.5495], ["Ga", 0.6657, 0.1669, 0.5497], ["Ga", 0.8337, 0.5002, 0.5497], ["Ga", 0.0, 0.8327, 0.549], ["Ga", 0.9995, 0.3333, 0.5493], ["N", 0.0, 0.5, 0.5357], ["N", 0.1667, 0.8333, 0.5357], ["N", 0.0, 0.0, 0.5357], ["N", 0.1667, 0.3333, 0.5357], ["N", 0.3333, 0.6667, 0.5357], ["N", 0.3333, 0.1667, 0.5357], ["N", 0.5, 0.5, 0.5357], ["N", 0.6667, 0.8333, 0.5357], ["N", 0.5, 0.0, 0.5357], ["N", 0.6667, 0.3333, 0.5357], ["N", 0.8333, 0.6667, 0.5357], ["N", 0.8333, 0.1667, 0.5357], ["Ga", 0.0, 0.5, 0.4935], ["Ga", 0.1667, 0.8333, 0.4935], ["Ga", 0.0, 0.0, 0.4935], ["Ga", 0.1667, 0.3333, 0.4935], ["Ga", 0.3333, 0.6667, 0.4935], ["Ga", 0.3333, 0.1667, 0.4935], ["Ga", 0.5, 0.5, 0.4935], ["Ga", 0.6667, 0.8333, 0.4935], ["Ga", 0.5, 0.0, 0.4935], ["Ga", 0.6667, 0.3333, 0.4935], ["Ga", 0.8333, 0.6667, 0.4935], ["Ga", 0.8333, 0.1667, 0.4935], ["N", 0.1667, 0.6667, 0.4797], ["N", 0.3333, 1.0, 0.4797], ["N", 0.1667, 0.1667, 0.4797], ["N", 0.3333, 0.5, 0.4797], ["N", 0.5, 0.8333, 0.4797], ["N", 0.5, 0.3333, 0.4797], ["N", 0.6667, 0.6667, 0.4797], ["N", 0.8333, 1.0, 0.4797], ["N", 0.6667, 0.1667, 0.4797], ["N", 0.8333, 0.5, 0.4797], ["N", 0.0, 0.8333, 0.4797], ["N", 1.0, 0.3333, 0.4797], ["Ga", 0.1667, 0.6667, 0.4374], ["Ga", 0.3333, 1.0, 0.4374], ["Ga", 0.1667, 0.1667, 0.4374], ["Ga", 0.3333, 0.5, 0.4374], ["Ga", 0.5, 0.8333, 0.4374], ["Ga", 0.5, 0.3333, 0.4374], ["Ga", 0.6667, 0.6667, 0.4374], ["Ga", 0.8333, 1.0, 0.4374], ["Ga", 0.6667, 0.1667, 0.4374], ["Ga", 0.8333, 0.5, 0.4374], ["Ga", 0.0, 0.8333, 0.4374], ["Ga", 1.0, 0.3333, 0.4374], ["N", 0.0, 0.5, 0.4236], ["N", 0.1667, 0.8333, 0.4236], ["N", 0.0, 0.0, 0.4236], ["N", 0.1667, 0.3333, 0.4236], ["N", 0.3333, 0.6667, 0.4236], ["N", 0.3333, 0.1667, 0.4236], ["N", 0.5, 0.5, 0.4236], ["N", 0.6667, 0.8333, 0.4236], ["N", 0.5, 0.0, 0.4236], ["N", 0.6667, 0.3333, 0.4236], ["N", 0.8333, 0.6667, 0.4236], ["N", 0.8333, 0.1667, 0.4236], ["Ga", 0.0, 0.5, 0.3814], ["Ga", 0.1667, 0.8333, 0.3814], ["Ga", 0.0, 0.0, 0.3814], ["Ga", 0.1667, 0.3333, 0.3814], ["Ga", 0.3333, 0.6667, 0.3814], ["Ga", 0.3333, 0.1667, 0.3814], ["Ga", 0.5, 0.5, 0.3814], ["Ga", 0.6667, 0.8333, 0.3814], ["Ga", 0.5, 0.0, 0.3814], ["Ga", 0.6667, 0.3333, 0.3814], ["Ga", 0.8333, 0.6667, 0.3814], ["Ga", 0.8333, 0.1667, 0.3814], ["N", 0.1667, 0.6667, 0.3676], ["N", 0.3333, 1.0, 0.3676], ["N", 0.1667, 0.1667, 0.3676], ["N", 0.3333, 0.5, 0.3676], ["N", 0.5, 0.8333, 0.3676], ["N", 0.5, 0.3333, 0.3676], ["N", 0.6667, 0.6667, 0.3676], ["N", 0.8333, 1.0, 0.3676], ["N", 0.6667, 0.1667, 0.3676], ["N", 0.8333, 0.5, 0.3676], ["N", 0.0, 0.8333, 0.3676], ["N", 1.0, 0.3333, 0.3676], ["H", 0.3333, 1.0, 0.3455], ["H", 0.1667, 0.1667, 0.3455], ["H", 0.3333, 0.5, 0.3455], ["H", 0.5, 0.8333, 0.3455], ["H", 0.6667, 0.6667, 0.3455], ["H", 0.6667, 0.1667, 0.3455], ["H", 0.8333, 0.5, 0.3455], ["H", 0.0, 0.8333, 0.3455], ["H", 1.0, 0.3333, 0.3455], ["Ga", 0.0022, 0.5066, 0.9994], ["Ga", 0.1754, 0.8407, 0.0031], ["Ga", 0.0064, 0.0035, 0.0012], ["Ga", 0.1709, 0.3361, 0.0004], ["Ga", 0.3356, 0.6676, 0.9984], ["Ga", 0.3377, 0.1734, 0.9993], ["Ga", 0.5073, 0.506, 0.9997], ["Ga", 0.6679, 0.8339, 0.9999], ["Ga", 0.4981, 0.0031, 0.9979], ["Ga", 0.6703, 0.3395, 0.9998], ["Ga", 0.8379, 0.6698, 0.0016], ["Ga", 0.8375, 0.1714, 0.0068], ["N", 0.1718, 0.67, 0.0137], ["N", 0.3404, 0.0097, 0.015], ["N", 0.1703, 0.17, 0.0147], ["N", 0.3382, 0.5028, 0.0132], ["N", 0.5021, 0.8379, 0.0121], ["N", 0.5034, 0.338, 0.014], ["N", 0.671, 0.6712, 0.0147], ["N", 0.836, 0.0022, 0.0132], ["N", 0.6682, 0.1691, 0.0125], ["N", 0.8344, 0.5023, 0.0145], ["N", 0.0038, 0.8364, 0.015], ["N", 0.0042, 0.3389, 0.0139], ["Ga", 0.1677, 0.6668, 0.0559], ["Ga", 0.3347, 0.0021, 0.0564], ["Ga", 0.168, 0.1672, 0.0563], ["Ga", 0.3347, 0.5008, 0.0556], ["Ga", 0.4996, 0.8339, 0.0551], ["Ga", 0.5, 0.3339, 0.0558], ["Ga", 0.6668, 0.6665, 0.0564], ["Ga", 0.8335, 0.9985, 0.0567], ["Ga", 0.6646, 0.1667, 0.0562], ["Ga", 0.8333, 0.5001, 0.0562], ["Ga", 0.0004, 0.8334, 0.0567], ["Ga", 0.0025, 0.3359, 0.0567], ["N", 0.0, 0.5, 0.0699], ["N", 0.1667, 0.8333, 0.0699], ["N", 0.0, 0.0, 0.0699], ["N", 0.1667, 0.3333, 0.0699], ["N", 0.3333, 0.6667, 0.0699], ["N", 0.3333, 0.1667, 0.0699], ["N", 0.5, 0.5, 0.0699], ["N", 0.6667, 0.8333, 0.0699], ["N", 0.5, 0.0, 0.0699], ["N", 0.6667, 0.3333, 0.0699], ["N", 0.8333, 0.6667, 0.0699], ["N", 0.8333, 0.1667, 0.0699], ["Ga", 0.0, 0.5, 0.1121], ["Ga", 0.1667, 0.8333, 0.1121], ["Ga", 0.0, 0.0, 0.1121], ["Ga", 0.1667, 0.3333, 0.1121], ["Ga", 0.3333, 0.6667, 0.1121], ["Ga", 0.3333, 0.1667, 0.1121], ["Ga", 0.5, 0.5, 0.1121], ["Ga", 0.6667, 0.8333, 0.1121], ["Ga", 0.5, 0.0, 0.1121], ["Ga", 0.6667, 0.3333, 0.1121], ["Ga", 0.8333, 0.6667, 0.1121], ["Ga", 0.8333, 0.1667, 0.1121], ["N", 0.1667, 0.6667, 0.1259], ["N", 0.3333, 1.0, 0.1259], ["N", 0.1667, 0.1667, 0.1259], ["N", 0.3333, 0.5, 0.1259], ["N", 0.5, 0.8333, 0.1259], ["N", 0.5, 0.3333, 0.1259], ["N", 0.6667, 0.6667, 0.1259], ["N", 0.8333, 1.0, 0.1259], ["N", 0.6667, 0.1667, 0.1259], ["N", 0.8333, 0.5, 0.1259], ["N", 0.0, 0.8333, 0.1259], ["N", 1.0, 0.3333, 0.1259], ["Ga", 0.1667, 0.6667, 0.1682], ["Ga", 0.3333, 1.0, 0.1682], ["Ga", 0.1667, 0.1667, 0.1682], ["Ga", 0.3333, 0.5, 0.1682], ["Ga", 0.5, 0.8333, 0.1682], ["Ga", 0.5, 0.3333, 0.1682], ["Ga", 0.6667, 0.6667, 0.1682], ["Ga", 0.8333, 1.0, 0.1682], ["Ga", 0.6667, 0.1667, 0.1682], ["Ga", 0.8333, 0.5, 0.1682], ["Ga", 0.0, 0.8333, 0.1682], ["Ga", 1.0, 0.3333, 0.1682], ["N", 0.0, 0.5, 0.182], ["N", 0.1667, 0.8333, 0.182], ["N", 0.0, 0.0, 0.182], ["N", 0.1667, 0.3333, 0.182], ["N", 0.3333, 0.6667, 0.182], ["N", 0.3333, 0.1667, 0.182], ["N", 0.5, 0.5, 0.182], ["N", 0.6667, 0.8333, 0.182], ["N", 0.5, 0.0, 0.182], ["N", 0.6667, 0.3333, 0.182], ["N", 0.8333, 0.6667, 0.182], ["N", 0.8333, 0.1667, 0.182], ["Ga", 0.0, 0.5, 0.2242], ["Ga", 0.1667, 0.8333, 0.2242], ["Ga", 0.0, 0.0, 0.2242], ["Ga", 0.1667, 0.3333, 0.2242], ["Ga", 0.3333, 0.6667, 0.2242], ["Ga", 0.3333, 0.1667, 0.2242], ["Ga", 0.5, 0.5, 0.2242], ["Ga", 0.6667, 0.8333, 0.2242], ["Ga", 0.5, 0.0, 0.2242], ["Ga", 0.6667, 0.3333, 0.2242], ["Ga", 0.8333, 0.6667, 0.2242], ["Ga", 0.8333, 0.1667, 0.2242], ["N", 0.1667, 0.6667, 0.2381], ["N", 0.3333, 1.0, 0.2381], ["N", 0.1667, 0.1667, 0.2381], ["N", 0.3333, 0.5, 0.2381], ["N", 0.5, 0.8333, 0.2381], ["N", 0.5, 0.3333, 0.2381], ["N", 0.6667, 0.6667, 0.2381], ["N", 0.8333, 1.0, 0.2381], ["N", 0.6667, 0.1667, 0.2381], ["N", 0.8333, 0.5, 0.2381], ["N", 0.0, 0.8333, 0.2381], ["N", 1.0, 0.3333, 0.2381], ["H", 0.3333, 1.0, 0.2601], ["H", 0.1667, 0.1667, 0.2601], ["H", 0.3333, 0.5, 0.2601], ["H", 0.5, 0.8333, 0.2601], ["H", 0.6667, 0.6667, 0.2601], ["H", 0.6667, 0.1667, 0.2601], ["H", 0.8333, 0.5, 0.2601], ["H", 0.0, 0.8333, 0.2601], ["H", 1.0, 0.3333, 0.2601], ["O", 0.4432, 0.4829, 0.6449], ["Al", 0.7995, 0.9669, 0.7695], ["Ti", 0.0045, 0.8572, 0.6644], ["O", 0.8608, 0.4344, 0.9031], ["O", 0.0421, 0.9335, 0.8689], ["O", 0.4772, 0.6563, 0.8512], ["O", 0.5068, 0.2858, 0.701], ["Ti", 0.7614, 0.4719, 0.8788], ["O", 0.3081, 0.6325, 0.6437], ["O", 0.4731, 0.0183, 0.9589], ["O", 0.0195, 0.3828, 0.8588], ["O", 0.3937, 0.4891, 0.9075], ["O", 0.0125, 0.152, 0.8536], ["N", 0.07, 0.8286, 0.7448], ["O", 0.43, 0.8644, 0.7475], ["N", 0.7486, 0.7896, 0.7525], ["Ti", 0.7505, 0.3944, 0.7702], ["Ti", 0.0318, 0.3019, 0.8923], ["O", 0.6543, 0.3399, 0.96], ["Al", 0.3194, 0.0248, 0.6634], ["O", 0.6933, 0.3562, 0.6461], ["Ti", 0.5869, 0.7787, 0.8208], ["Ti", 0.1891, 0.9963, 0.7234], ["O", 0.6082, 0.7946, 0.6442], ["O", 0.3074, 0.1855, 0.8598], ["N", 0.1431, 0.2224, 0.9039], ["O", 0.149, 0.6399, 0.7468], ["Al", 0.4918, 0.4304, 0.7088], ["O", 0.7304, 0.7322, 0.8071], ["Ti", 0.0352, 0.8479, 0.943], ["O", 0.5078, 0.4896, 0.7445], ["O", 0.3658, 0.9949, 0.7], ["O", 0.3379, 0.0456, 0.7498], ["O", 0.1549, 0.1374, 0.7324], ["Ti", 0.829, 0.0696, 0.8621], ["Ti", 0.7578, 0.5821, 0.8203], ["O", 0.846, 0.3433, 0.6857], ["O", 0.89, 0.8354, 0.6949], ["Ti", 0.1279, 0.8263, 0.8833], ["O", 0.5018, 0.8938, 0.8344], ["O", 0.7591, 0.2657, 0.7954], ["N", 0.634, 0.1198, 0.7049], ["Ti", 0.3546, 0.0459, 0.9374], ["O", 0.9809, 0.5075, 0.9619], ["O", 0.8802, 0.6709, 0.6451], ["O", 0.1572, 0.3104, 0.9612], ["Ti", 0.2582, 0.8302, 0.7605], ["N", 0.7479, 0.16, 0.8437], ["O", 0.6149, 0.3091, 0.8654], ["Ti", 0.4869, 0.8934, 0.7098], ["O", 0.3134, 0.3549, 0.6953], ["O", 0.2858, 0.222, 0.7884], ["O", 0.1701, 0.9871, 0.918], ["N", 0.3708, 0.7335, 0.691], ["Ti", 0.4772, 0.6719, 0.667], ["O", 0.9695, 0.9612, 0.6417], ["Al", 0.3061, 0.3204, 0.6579], ["O", 0.1906, 0.8808, 0.9641], ["O", 0.8583, 0.702, 0.9616], ["Ti", 0.9968, 0.3331, 0.6642], ["O", 0.8595, 0.1492, 0.8979], ["Ti", 0.3667, 0.8116, 0.865], ["Ti", 0.8451, 0.7969, 0.8784], ["Ti", 0.539, 0.363, 0.9385], ["O", 0.8832, 0.8304, 0.9171], ["O", 0.4905, 0.6631, 0.791], ["O", 0.3355, 0.6454, 0.9593], ["Ti", 0.898, 0.3592, 0.8292], ["O", 0.1857, 0.8729, 0.6439], ["O", 0.4667, 0.2005, 0.9114], ["Ti", 0.7208, 0.7647, 0.7113], ["O", 0.4946, 0.0567, 0.6466], ["O", 0.227, 0.7925, 0.7972], ["N", 0.8578, 0.4992, 0.8373], ["O", 0.3289, 0.1803, 0.6449], ["Ti", 0.5327, 0.5858, 0.881], ["O", 0.678, 0.8128, 0.9605], ["Ti", 0.1413, 0.3029, 0.7159], ["O", 0.1181, 0.4762, 0.9146], ["Ti", 0.7057, 0.6984, 0.9395], ["O", 0.3743, 0.7278, 0.8992], ["O", 0.4831, 0.134, 0.8155], ["N", 0.1239, 0.3326, 0.7548], ["Ti", 0.6042, 0.6054, 0.7732], ["O", 0.0255, 0.0074, 0.9611], ["O", 0.6492, 0.735, 0.9017], ["Al", 0.1293, 0.1737, 0.7695], ["O", 0.6825, 0.5928, 0.8571], ["Al", 0.0009, 0.5364, 0.9261], ["O", 0.1434, 0.3004, 0.6444], ["O", 0.9629, 0.1997, 0.7006], ["Al", 0.4945, 0.1522, 0.723], ["N", 0.8919, 0.4053, 0.7434], ["O", 0.9745, 0.0137, 0.7787], ["O", 0.6874, 0.9575, 0.7978], ["Ti", 0.4579, 0.2455, 0.7897], ["O", 0.9172, 0.6829, 0.8764], ["N", 0.053, 0.6577, 0.6904], ["Ti", 0.4418, 0.1552, 0.8711], ["O", 0.5766, 0.2589, 0.7559], ["O", 0.6425, 0.8669, 0.7028], ["Al", 0.1905, 0.6201, 0.6741], ["Ti", 0.0707, 0.6617, 0.8209], ["O", 0.5536, 0.5239, 0.9598], ["O", 0.7996, 0.0971, 0.7485], ["Ti", 0.9678, 0.6233, 0.7274], ["Ti", 0.3088, 0.5822, 0.9234], ["O", 0.1381, 0.4504, 0.6922], ["Ti", 0.8811, 0.5328, 0.6712], ["O", 0.5745, 0.6022, 0.6928], ["N", 0.3461, 0.9549, 0.8814], ["N", 0.1713, 0.7216, 0.8563], ["Ti", 0.8201, 0.2174, 0.7215], ["O", 0.0747, 0.7201, 0.9183], ["O", 0.6459, 0.4983, 0.9094], ["N", 0.8233, 0.5966, 0.767], ["O", 0.9667, 0.7485, 0.811], ["N", 0.3454, 0.197, 0.9574], ["Ti", 0.9182, 0.7892, 0.7732], ["Ti", 0.6731, 0.1974, 0.6652], ["Ti", 0.6292, 0.0831, 0.8145], ["O", 0.803, 0.5507, 0.7057], ["N", 0.0206, 0.4933, 0.6462], ["O", 0.7605, 0.8825, 0.8547], ["O", 0.162, 0.0047, 0.6842], ["N", 0.6057, 0.4397, 0.7983], ["Ti", 0.1637, 0.1755, 0.9412], ["Al", 0.1354, 0.1205, 0.8718], ["O", 0.8133, 0.176, 0.6451], ["Ti", 0.0671, 0.4647, 0.764], ["N", 0.0416, 0.4906, 0.8023]]}, "structure_after_r2scan": {"lattice_angstrom": [[9.567, 5.524, 0.0], [-9.567, 5.524, 0.0], [0.0, 0.0, 46.329]], "sites_fractional": [["Ga", 0.0, 0.4981, 0.6064], ["Ga", 0.1655, 0.8338, 0.6048], ["Ga", 0.995, 0.9961, 0.6038], ["Ga", 0.1606, 0.3293, 0.6042], ["Ga", 0.3259, 0.6608, 0.6052], ["Ga", 0.331, 0.1653, 0.6047], ["Ga", 0.4922, 0.4968, 0.606], ["Ga", 0.6588, 0.8282, 0.6067], ["Ga", 0.4954, 0.0031, 0.607], ["Ga", 0.6671, 0.3361, 0.6065], ["Ga", 0.8354, 0.6645, 0.606], ["Ga", 0.826, 0.1629, 0.605], ["N", 0.1629, 0.6661, 0.5916], ["N", 0.332, 0.0009, 0.5912], ["N", 0.1632, 0.1633, 0.5911], ["N", 0.3276, 0.496, 0.5904], ["N", 0.4938, 0.8341, 0.5929], ["N", 0.4994, 0.3335, 0.5924], ["N", 0.6648, 0.6628, 0.5933], ["N", 0.8252, 0.9956, 0.5922], ["N", 0.6619, 0.1666, 0.592], ["N", 0.8336, 0.4984, 0.5918], ["N", 0.9977, 0.8303, 0.5907], ["N", 0.9944, 0.3284, 0.5914], ["Ga", 0.166, 0.6665, 0.5497], ["Ga", 0.3336, 0.0001, 0.5495], ["Ga", 0.1665, 0.1664, 0.5492], ["Ga", 0.3328, 0.4996, 0.5491], ["Ga", 0.499, 0.834, 0.5503], ["Ga", 0.5005, 0.3338, 0.55], ["Ga", 0.6668, 0.6661, 0.5504], ["Ga", 0.8317, 0.9993, 0.5498], ["Ga", 0.6656, 0.1667, 0.5499], ["Ga", 0.8336, 0.4999, 0.5499], ["Ga", 0.9998, 0.8324, 0.5492], ["Ga", 0.9994, 0.333, 0.5495], ["N", 0.0, 0.5, 0.5357], ["N", 0.1667, 0.8333, 0.5357], ["N", 0.0, 0.0, 0.5357], ["N", 0.1667, 0.3333, 0.5357], ["N", 0.3333, 0.6667, 0.5357], ["N", 0.3333, 0.1667, 0.5357], ["N", 0.5, 0.5, 0.5357], ["N", 0.6667, 0.8333, 0.5357], ["N", 0.5, 0.0, 0.5357], ["N", 0.6667, 0.3333, 0.5357], ["N", 0.8333, 0.6667, 0.5357], ["N", 0.8333, 0.1667, 0.5357], ["Ga", 0.0, 0.5, 0.4935], ["Ga", 0.1667, 0.8333, 0.4935], ["Ga", 0.0, 0.0, 0.4935], ["Ga", 0.1667, 0.3333, 0.4935], ["Ga", 0.3333, 0.6667, 0.4935], ["Ga", 0.3333, 0.1667, 0.4935], ["Ga", 0.5, 0.5, 0.4935], ["Ga", 0.6667, 0.8333, 0.4935], ["Ga", 0.5, 0.0, 0.4935], ["Ga", 0.6667, 0.3333, 0.4935], ["Ga", 0.8333, 0.6667, 0.4935], ["Ga", 0.8333, 0.1667, 0.4935], ["N", 0.1667, 0.6667, 0.4797], ["N", 0.3333, 1.0, 0.4797], ["N", 0.1667, 0.1667, 0.4797], ["N", 0.3333, 0.5, 0.4797], ["N", 0.5, 0.8333, 0.4797], ["N", 0.5, 0.3333, 0.4797], ["N", 0.6667, 0.6667, 0.4797], ["N", 0.8333, 1.0, 0.4797], ["N", 0.6667, 0.1667, 0.4797], ["N", 0.8333, 0.5, 0.4797], ["N", 0.0, 0.8333, 0.4797], ["N", 1.0, 0.3333, 0.4797], ["Ga", 0.1667, 0.6667, 0.4374], ["Ga", 0.3333, 1.0, 0.4374], ["Ga", 0.1667, 0.1667, 0.4374], ["Ga", 0.3333, 0.5, 0.4374], ["Ga", 0.5, 0.8333, 0.4374], ["Ga", 0.5, 0.3333, 0.4374], ["Ga", 0.6667, 0.6667, 0.4374], ["Ga", 0.8333, 1.0, 0.4374], ["Ga", 0.6667, 0.1667, 0.4374], ["Ga", 0.8333, 0.5, 0.4374], ["Ga", 0.0, 0.8333, 0.4374], ["Ga", 1.0, 0.3333, 0.4374], ["N", 0.0, 0.5, 0.4236], ["N", 0.1667, 0.8333, 0.4236], ["N", 0.0, 0.0, 0.4236], ["N", 0.1667, 0.3333, 0.4236], ["N", 0.3333, 0.6667, 0.4236], ["N", 0.3333, 0.1667, 0.4236], ["N", 0.5, 0.5, 0.4236], ["N", 0.6667, 0.8333, 0.4236], ["N", 0.5, 0.0, 0.4236], ["N", 0.6667, 0.3333, 0.4236], ["N", 0.8333, 0.6667, 0.4236], ["N", 0.8333, 0.1667, 0.4236], ["Ga", 0.0, 0.5, 0.3814], ["Ga", 0.1667, 0.8333, 0.3814], ["Ga", 0.0, 0.0, 0.3814], ["Ga", 0.1667, 0.3333, 0.3814], ["Ga", 0.3333, 0.6667, 0.3814], ["Ga", 0.3333, 0.1667, 0.3814], ["Ga", 0.5, 0.5, 0.3814], ["Ga", 0.6667, 0.8333, 0.3814], ["Ga", 0.5, 0.0, 0.3814], ["Ga", 0.6667, 0.3333, 0.3814], ["Ga", 0.8333, 0.6667, 0.3814], ["Ga", 0.8333, 0.1667, 0.3814], ["N", 0.1667, 0.6667, 0.3676], ["N", 0.3333, 1.0, 0.3676], ["N", 0.1667, 0.1667, 0.3676], ["N", 0.3333, 0.5, 0.3676], ["N", 0.5, 0.8333, 0.3676], ["N", 0.5, 0.3333, 0.3676], ["N", 0.6667, 0.6667, 0.3676], ["N", 0.8333, 1.0, 0.3676], ["N", 0.6667, 0.1667, 0.3676], ["N", 0.8333, 0.5, 0.3676], ["N", 0.0, 0.8333, 0.3676], ["N", 1.0, 0.3333, 0.3676], ["H", 0.3333, 1.0, 0.3455], ["H", 0.1667, 0.1667, 0.3455], ["H", 0.3333, 0.5, 0.3455], ["H", 0.5, 0.8333, 0.3455], ["H", 0.6667, 0.6667, 0.3455], ["H", 0.6667, 0.1667, 0.3455], ["H", 0.8333, 0.5, 0.3455], ["H", 0.0, 0.8333, 0.3455], ["H", 1.0, 0.3333, 0.3455], ["Ga", 0.0025, 0.5053, 0.9995], ["Ga", 0.1753, 0.8395, 0.0029], ["Ga", 0.0072, 0.0028, 0.0007], ["Ga", 0.1703, 0.3333, 0.9993], ["Ga", 0.3361, 0.6656, 0.9982], ["Ga", 0.3381, 0.1721, 0.9983], ["Ga", 0.5082, 0.5042, 0.9991], ["Ga", 0.6679, 0.832, 0.9993], ["Ga", 0.4977, 0.0012, 0.9975], ["Ga", 0.6705, 0.3377, 0.9997], ["Ga", 0.8383, 0.669, 0.0017], ["Ga", 0.8375, 0.1704, 0.0061], ["N", 0.1726, 0.669, 0.0137], ["N", 0.3408, 0.0088, 0.0148], ["N", 0.1711, 0.1688, 0.0144], ["N", 0.338, 0.5, 0.0129], ["N", 0.5026, 0.8364, 0.0121], ["N", 0.5039, 0.3366, 0.0138], ["N", 0.671, 0.6699, 0.0146], ["N", 0.8364, 0.0012, 0.0129], ["N", 0.6681, 0.1673, 0.0127], ["N", 0.8346, 0.5012, 0.0145], ["N", 0.0043, 0.8362, 0.0151], ["N", 0.005, 0.3374, 0.0137], ["Ga", 0.1679, 0.6668, 0.0558], ["Ga", 0.3349, 0.0024, 0.0561], ["Ga", 0.1683, 0.1672, 0.0559], ["Ga", 0.3345, 0.5001, 0.0552], ["Ga", 0.4997, 0.8338, 0.0549], ["Ga", 0.4997, 0.3337, 0.0555], ["Ga", 0.6667, 0.6663, 0.0561], ["Ga", 0.8336, 0.9983, 0.0563], ["Ga", 0.6645, 0.1664, 0.056], ["Ga", 0.8331, 0.5, 0.0561], ["Ga", 0.0004, 0.8335, 0.0566], ["Ga", 0.0027, 0.3357, 0.0564], ["N", 0.0, 0.5, 0.0699], ["N", 0.1667, 0.8333, 0.0699], ["N", 0.0, 0.0, 0.0699], ["N", 0.1667, 0.3333, 0.0699], ["N", 0.3333, 0.6667, 0.0699], ["N", 0.3333, 0.1667, 0.0699], ["N", 0.5, 0.5, 0.0699], ["N", 0.6667, 0.8333, 0.0699], ["N", 0.5, 0.0, 0.0699], ["N", 0.6667, 0.3333, 0.0699], ["N", 0.8333, 0.6667, 0.0699], ["N", 0.8333, 0.1667, 0.0699], ["Ga", 0.0, 0.5, 0.1121], ["Ga", 0.1667, 0.8333, 0.1121], ["Ga", 0.0, 0.0, 0.1121], ["Ga", 0.1667, 0.3333, 0.1121], ["Ga", 0.3333, 0.6667, 0.1121], ["Ga", 0.3333, 0.1667, 0.1121], ["Ga", 0.5, 0.5, 0.1121], ["Ga", 0.6667, 0.8333, 0.1121], ["Ga", 0.5, 0.0, 0.1121], ["Ga", 0.6667, 0.3333, 0.1121], ["Ga", 0.8333, 0.6667, 0.1121], ["Ga", 0.8333, 0.1667, 0.1121], ["N", 0.1667, 0.6667, 0.1259], ["N", 0.3333, 1.0, 0.1259], ["N", 0.1667, 0.1667, 0.1259], ["N", 0.3333, 0.5, 0.1259], ["N", 0.5, 0.8333, 0.1259], ["N", 0.5, 0.3333, 0.1259], ["N", 0.6667, 0.6667, 0.1259], ["N", 0.8333, 1.0, 0.1259], ["N", 0.6667, 0.1667, 0.1259], ["N", 0.8333, 0.5, 0.1259], ["N", 0.0, 0.8333, 0.1259], ["N", 1.0, 0.3333, 0.1259], ["Ga", 0.1667, 0.6667, 0.1682], ["Ga", 0.3333, 1.0, 0.1682], ["Ga", 0.1667, 0.1667, 0.1682], ["Ga", 0.3333, 0.5, 0.1682], ["Ga", 0.5, 0.8333, 0.1682], ["Ga", 0.5, 0.3333, 0.1682], ["Ga", 0.6667, 0.6667, 0.1682], ["Ga", 0.8333, 1.0, 0.1682], ["Ga", 0.6667, 0.1667, 0.1682], ["Ga", 0.8333, 0.5, 0.1682], ["Ga", 0.0, 0.8333, 0.1682], ["Ga", 1.0, 0.3333, 0.1682], ["N", 0.0, 0.5, 0.182], ["N", 0.1667, 0.8333, 0.182], ["N", 0.0, 0.0, 0.182], ["N", 0.1667, 0.3333, 0.182], ["N", 0.3333, 0.6667, 0.182], ["N", 0.3333, 0.1667, 0.182], ["N", 0.5, 0.5, 0.182], ["N", 0.6667, 0.8333, 0.182], ["N", 0.5, 0.0, 0.182], ["N", 0.6667, 0.3333, 0.182], ["N", 0.8333, 0.6667, 0.182], ["N", 0.8333, 0.1667, 0.182], ["Ga", 0.0, 0.5, 0.2242], ["Ga", 0.1667, 0.8333, 0.2242], ["Ga", 0.0, 0.0, 0.2242], ["Ga", 0.1667, 0.3333, 0.2242], ["Ga", 0.3333, 0.6667, 0.2242], ["Ga", 0.3333, 0.1667, 0.2242], ["Ga", 0.5, 0.5, 0.2242], ["Ga", 0.6667, 0.8333, 0.2242], ["Ga", 0.5, 0.0, 0.2242], ["Ga", 0.6667, 0.3333, 0.2242], ["Ga", 0.8333, 0.6667, 0.2242], ["Ga", 0.8333, 0.1667, 0.2242], ["N", 0.1667, 0.6667, 0.2381], ["N", 0.3333, 1.0, 0.2381], ["N", 0.1667, 0.1667, 0.2381], ["N", 0.3333, 0.5, 0.2381], ["N", 0.5, 0.8333, 0.2381], ["N", 0.5, 0.3333, 0.2381], ["N", 0.6667, 0.6667, 0.2381], ["N", 0.8333, 1.0, 0.2381], ["N", 0.6667, 0.1667, 0.2381], ["N", 0.8333, 0.5, 0.2381], ["N", 0.0, 0.8333, 0.2381], ["N", 1.0, 0.3333, 0.2381], ["H", 0.3333, 1.0, 0.2601], ["H", 0.1667, 0.1667, 0.2601], ["H", 0.3333, 0.5, 0.2601], ["H", 0.5, 0.8333, 0.2601], ["H", 0.6667, 0.6667, 0.2601], ["H", 0.6667, 0.1667, 0.2601], ["H", 0.8333, 0.5, 0.2601], ["H", 0.0, 0.8333, 0.2601], ["H", 1.0, 0.3333, 0.2601], ["O", 0.4375, 0.4729, 0.6446], ["Al", 0.7994, 0.9545, 0.7702], ["Ti", 0.9995, 0.85, 0.6644], ["O", 0.8743, 0.4255, 0.9034], ["O", 0.0444, 0.9286, 0.8697], ["O", 0.4841, 0.6419, 0.8518], ["O", 0.5041, 0.2726, 0.7026], ["Ti", 0.7694, 0.4648, 0.8799], ["O", 0.3026, 0.6212, 0.6437], ["O", 0.4725, 0.0143, 0.9587], ["O", 0.0164, 0.3545, 0.8597], ["O", 0.3981, 0.4799, 0.9084], ["O", 0.0152, 0.1258, 0.8455], ["N", 0.0628, 0.8096, 0.7447], ["O", 0.4258, 0.8493, 0.7468], ["N", 0.749, 0.7767, 0.7536], ["Ti", 0.7418, 0.3783, 0.7697], ["Ti", 0.0217, 0.2989, 0.8952], ["O", 0.6529, 0.3305, 0.9602], ["Al", 0.3154, 0.0163, 0.6637], ["O", 0.6929, 0.3517, 0.6467], ["Ti", 0.5905, 0.7681, 0.822], ["Ti", 0.1813, 0.9782, 0.7233], ["O", 0.6048, 0.7858, 0.6446], ["O", 0.3132, 0.1848, 0.8596], ["N", 0.1361, 0.2158, 0.9019], ["O", 0.1428, 0.6222, 0.7468], ["Al", 0.489, 0.418, 0.709], ["O", 0.7324, 0.7191, 0.8078], ["Ti", 0.036, 0.8452, 0.943], ["O", 0.5155, 0.484, 0.7443], ["O", 0.3596, 0.9818, 0.7], ["O", 0.3257, 0.0202, 0.7497], ["O", 0.1535, 0.1241, 0.733], ["Ti", 0.843, 0.0619, 0.8592], ["Ti", 0.7641, 0.5714, 0.8207], ["O", 0.8414, 0.3316, 0.6866], ["O", 0.8852, 0.8232, 0.6954], ["Ti", 0.1285, 0.8225, 0.8833], ["O", 0.5028, 0.8824, 0.8355], ["O", 0.7553, 0.2581, 0.7966], ["N", 0.6293, 0.1074, 0.7056], ["Ti", 0.3584, 0.044, 0.9358], ["O", 0.9811, 0.5013, 0.9621], ["O", 0.8771, 0.6632, 0.6456], ["O", 0.1527, 0.299, 0.9604], ["Ti", 0.2531, 0.8134, 0.76], ["N", 0.7496, 0.1494, 0.8435], ["O", 0.6229, 0.305, 0.8671], ["Ti", 0.4864, 0.8808, 0.7096], ["O", 0.3108, 0.3438, 0.6955], ["O", 0.2864, 0.2101, 0.7888], ["O", 0.1727, 0.9882, 0.9185], ["N", 0.3697, 0.72, 0.6908], ["Ti", 0.4733, 0.6585, 0.6668], ["O", 0.9647, 0.9552, 0.6421], ["Al", 0.3007, 0.3113, 0.658], ["O", 0.1893, 0.8751, 0.9643], ["O", 0.8614, 0.6982, 0.962], ["Ti", 0.9919, 0.3227, 0.6647], ["O", 0.86, 0.127, 0.896], ["Ti", 0.3689, 0.8094, 0.8658], ["Ti", 0.8452, 0.7874, 0.8784], ["Ti", 0.5396, 0.3541, 0.9381], ["O", 0.8847, 0.8229, 0.9172], ["O", 0.4929, 0.6529, 0.7922], ["O", 0.3409, 0.6414, 0.9595], ["Ti", 0.8978, 0.3478, 0.829], ["O", 0.1811, 0.8654, 0.6441], ["O", 0.4703, 0.1961, 0.911], ["Ti", 0.7161, 0.7472, 0.7123], ["O", 0.4914, 0.0504, 0.6469], ["O", 0.2279, 0.7823, 0.797], ["N", 0.8666, 0.4906, 0.8385], ["O", 0.3255, 0.1725, 0.6452], ["Ti", 0.5364, 0.5707, 0.8813], ["O", 0.68, 0.8084, 0.9603], ["Ti", 0.1362, 0.2864, 0.7161], ["O", 0.127, 0.4784, 0.9158], ["Ti", 0.7074, 0.6924, 0.9395], ["O", 0.3809, 0.724, 0.8992], ["O", 0.4823, 0.1267, 0.8213], ["N", 0.1195, 0.3167, 0.7549], ["Ti", 0.6038, 0.5937, 0.7744], ["O", 0.0272, 0.0047, 0.9609], ["O", 0.6516, 0.7236, 0.9015], ["Al", 0.1293, 0.1596, 0.7701], ["O", 0.6899, 0.5817, 0.8576], ["Al", 0.0098, 0.538, 0.9267], ["O", 0.1388, 0.2921, 0.6444], ["O", 0.958, 0.1853, 0.7007], ["Al", 0.4858, 0.1355, 0.7242], ["N", 0.8849, 0.3881, 0.7442], ["O", 0.9744, 0.9993, 0.7788], ["O", 0.6913, 0.9472, 0.7993], ["Ti", 0.4586, 0.2375, 0.7934], ["O", 0.923, 0.6773, 0.8768], ["N", 0.0499, 0.6453, 0.6909], ["Ti", 0.4463, 0.1483, 0.868], ["O", 0.5606, 0.2342, 0.7587], ["O", 0.6405, 0.8523, 0.7044], ["Al", 0.1874, 0.6068, 0.6745], ["Ti", 0.0763, 0.6526, 0.8212], ["O", 0.5572, 0.5193, 0.9599], ["O", 0.7955, 0.0831, 0.7494], ["Ti", 0.9663, 0.6094, 0.7276], ["Ti", 0.3173, 0.5795, 0.9234], ["O", 0.1327, 0.437, 0.6927], ["Ti", 0.8741, 0.5212, 0.6715], ["O", 0.5703, 0.588, 0.6923], ["N", 0.3468, 0.9524, 0.8819], ["N", 0.1742, 0.7167, 0.8566], ["Ti", 0.8168, 0.2029, 0.7221], ["O", 0.0795, 0.7194, 0.9188], ["O", 0.6549, 0.4934, 0.9102], ["N", 0.8204, 0.5801, 0.7687], ["O", 0.9661, 0.7336, 0.8119], ["N", 0.347, 0.1946, 0.9567], ["Ti", 0.9157, 0.7744, 0.774], ["Ti", 0.6697, 0.1903, 0.6662], ["Ti", 0.629, 0.0718, 0.8155], ["O", 0.7996, 0.5399, 0.7062], ["N", 0.0149, 0.4825, 0.6468], ["O", 0.7614, 0.8692, 0.8546], ["O", 0.1576, 0.9961, 0.6842], ["N", 0.6028, 0.4271, 0.7999], ["Ti", 0.1643, 0.1691, 0.9391], ["Al", 0.1364, 0.1182, 0.869], ["O", 0.8086, 0.168, 0.6455], ["Ti", 0.0617, 0.4479, 0.7643], ["N", 0.0457, 0.4766, 0.8032]]}, "definitions": "The barrier for holes is the channel's valence edge less the insulator's, and that for electrons is the insulator's conduction edge less the channel's. By our own rule, the glass's valence edge passes over one filled level for every 20 anions, which in oxides usually puts it 0.2 to 0.7 eV under the highest, and with nitrogen can put it further. Its conduction edge passes over up to as many empty levels that are spread over fewer than ten atoms.", "run_times": ["r²SCAN and HSE06 on the channel's crystal (4 atoms): 11 s on 16 vCPUs (Intel Xeon).", "melt, quench and vibrations of the glass with PET-MAD, 6 runs (109 atoms): 1,982 to 2,164 s each on 4 vCPUs (AMD EPYC).", "r²SCAN relaxation of the glass in the DFT code, 6 runs (109 atoms): 242 to 637 s each on 16 vCPUs (AMD EPYC).", "levels of the glass in the DFT code, once with HSE06 and twice with dielectric-dependent PBE0, 6 runs (109 atoms): 271 to 1,607 s each on 16 vCPUs (AMD EPYC, Intel Xeon).", "melt and quench of the insulator on the channel with PET-MAD, 10 runs (299 atoms): 1,176 to 2,366 s each on 16 vCPUs (AMD EPYC).", "r²SCAN relaxation of the stack in the DFT code, 10 runs (389 atoms): 447 to 1,039 s each on 16 vCPUs (AMD EPYC, Intel Xeon)."]}